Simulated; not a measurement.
{"formula": "LaY2Co2B2N3", "space_group": "I4/mmm", "property": "relaxed structure and formation energy", "method": {"name": "r²SCAN", "program": "dft", "known_error": "On compounds other than oxides and halides in our tests, it missed measured formation enthalpies by 0.06 eV per atom and volumes by 1.6% on average. Its competing phases and elements may have used any of our builds. Put on one zero, their energies agreed within 0.13 meV per atom in nine of ten, but about one magnetic run in fifty ended in another state."}, "notes": ["A learned potential took the relaxation's first steps, and DFT finished it. No distortion of lower symmetry was looked for, except any that an order of spins or orbitals brings, so the crystal may be unstable against one.", "The hull is built from a list of measured and predicted phases of these elements, in the same method. Most of those were relaxed by a learned potential and then loosely by DFT, which in a few left the potential's cell as it was.", "In our tests the cohesive energies of 22 transition metals missed by 0.4 eV per atom on average, and a compound carries its elements' errors in proportion.", "The states at the Fermi level are averaged over about 0.1 eV.", "A label such as N1 counts that element's sites, in the structure's order.", "Our list of phases has no other structure of this formula, so none was compared.", "r²SCAN puts the magnetic metals Cr, Fe and Co too low in energy beside many of their compounds, so this crystal's energy above the hull may be too high."], "structure": {"cell": {"a": 3.534, "c": 20.346}, "sites": [["La", "2a", 0, 0, 0], ["Y", "4e", 0, 0, 0.3707], ["Co", "4d", 0, 0.5, 0.25], ["B", "4e", 0, 0, 0.1976], ["N", "2b", 0, 0, 0.5], ["N", "4e", 0, 0, 0.1237]], "relaxed_in": "r²SCAN", "before_relaxation": {"source": "a calculated one from the Open Quantum Materials Database", "space_group": "I4/mmm", "cell": {"a": 3.545, "c": 20.3}, "sites": [["La", "2a", 0, 0, 0], ["Y", "4e", 0, 0, 0.3714], ["Co", "4d", 0, 0.5, 0.25], ["B", "4e", 0, 0, 0.1971], ["N", "2b", 0, 0, 0.5], ["N", "4e", 0, 0, 0.1232]]}}, "values": {"formation_energy_eV_per_atom": -1.183, "energy_above_hull_meV_per_atom": 66, "cohesive_energy_eV_per_atom": 6.02, "band_gap_eV": 0.0, "states_at_fermi_level_per_eV_per_atom": 0.19, "unenhanced_sommerfeld_coefficient_mJ_per_K2_per_mol_of_atoms": 0.46, "density_g_per_cm3": 6.51, "volume_Å3_per_atom": 12.71, "magnetic_order": "none", "dimensions_of_bonding": 3, "is_polar": false, "nearest_neighbours_Å": {"B–N": 1.5, "Co–B": 2.06, "La–N": 2.5, "Y–N": 2.5}, "neighbours": {"La": "6 N (4 at 2.50 and 2 at 2.52 Å), 4 La at 3.53 Å and 8 Y at 3.63 Å [LaN₆ octahedron]", "Y": "5 N (4 at 2.50 and 1 at 2.63 Å), 5 B (4 at 2.86 and 1 at 3.52 Å), 4 Co at 3.03 Å, 4 Y at 3.53 Å and 4 La at 3.63 Å", "Co": "4 B at 2.06 Å, 4 Co at 2.50 Å and 4 Y at 3.03 Å [CoB₄ tetrahedron, angles 105 to 118°]", "B": "1 N at 1.50 Å and 4 Co at 2.06 Å", "N1": "4 La at 2.50 Å and 2 Y at 2.63 Å", "N2": "1 B at 1.50 Å, 4 Y at 2.50 Å and 1 La at 2.52 Å"}, "lowest_mixture_of_other_formulas": [{"formula": "Y3Co2B2N3", "space_group": "I4/mmm", "share_of_atoms": 0.5, "formation_energy_eV_per_atom": -1.314, "structure_is_from": "Alexandria"}, {"formula": "La3B2N4", "space_group": "Immm", "share_of_atoms": 0.225, "formation_energy_eV_per_atom": -1.514, "structure_is_from": "the Materials Project"}, {"formula": "LaCo2B2", "space_group": "I4/mmm", "share_of_atoms": 0.125, "formation_energy_eV_per_atom": -0.437, "structure_is_from": "the Materials Project"}, {"formula": "YN", "space_group": "Fm-3m", "share_of_atoms": 0.1, "formation_energy_eV_per_atom": -1.959, "structure_is_from": "the Materials Project"}, {"formula": "Co", "share_of_atoms": 0.05}], "energy_above_that_mixture_meV_per_atom": 66}, "notes_on_the_results": {"notes": ["Through its 6 N, La shares edges with 4 La and 8 Y, and corners with 4 La (La–N–La 180°). Through its 5 N, Y shares edges with 4 La and 4 Y, and corners with 5 Y (Y–N–Y 175 to 180°). That count leaves out Co and B.", "The formation energy is relative to double hcp La, hcp Y (ferromagnetic in r²SCAN, unlike the real metal; the moments lower that metal by about 40 meV per Y atom), ferromagnetic fcc Co (lower in r²SCAN than its usual form), α-rhombohedral B and N₂ molecules.", "No lower state came from starting with parallel or opposed spins. The first, coarse run had moments, which died in the relaxation.", "It has no gap, as the valence and conduction bands overlap, by at least 0.67 eV."]}, "run_times": {"relaxation_and_ground_state": ["The learned potential PET-OMat, first guess at the structure, which DFT may not use (10 atoms): 10 s on 4 vCPUs (AMD EPYC).", "r²SCAN single point, 11 runs: from 6 s (10 atoms, 256 k-points, light settings) to 23 s (10 atoms, 256 k-points, spin-polarised, light settings) on 4 vCPUs (AMD EPYC), summing to 2.6 min.", "r²SCAN single point, 5 runs (20 atoms, spin-polarised, light settings): from 11 s (128 k-points) to 19 s (196 k-points) on 16 vCPUs (AMD EPYC), summing to 71 s.", "r²SCAN relaxation, 2 runs (10 atoms, 324 k-points, spin-polarised, 6 steps): 11 to 14 s each on 16 vCPUs (AMD EPYC).", "r²SCAN single point with band energies, 2 runs (10 atoms, 400 k-points): 7 s (bands at 157 k-points) and 15 s (bands at 535 k-points) on 16 vCPUs (AMD EPYC).", "r²SCAN single point with band energies, 2 runs (10 atoms, 400 k-points): 11 s (bands at 29 k-points) and 12 s (bands at 17 k-points) on 4 vCPUs (AMD EPYC).", "Together these used 44 vCPU-minutes."]}}